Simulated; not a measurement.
{"formula": "C6H7ClN2O2", "space_group": "P-1", "property": "effective masses", "method": {"name": "r²SCAN+rVV10 without spin–orbit coupling or phonons, as the bare bands' conductivity masses, averaged over each edge's carriers at 300 K", "program": "The DFT code and BoltzTraP2 26.3.1"}, "notes": ["A carrier's mass is the harmonic mean over directions.", "The distance to the next band is the least at one k-point, among the states within 0.1 eV of the edge.", "Coordinates of k are in the reciprocal axes of the conventional cell.", "The remaining notes are on the crystal's structure and ground state.", "In a crystal of molecules, the gap in r²SCAN+rVV10 was typically 35 to 45% narrower than by G₀W₀ in our tests."], "caution": "Some of these results are doubtful; see the notes after them.", "values": {"electron_mass_mₑ": 3.9, "electron_masses_by_direction_mₑ": {"at 4° from [011]": 2.1, "at 15° from [01−1]": 4.7, "at 6° from the normal to the bc plane": 13}, "electron_density_of_states_mass_mₑ": 4.0, "effective_density_of_conduction_states_at_300_K_per_cm3": 2e+20, "conduction_bottom_at": "zone-boundary point k = (0.5, 0, −0.5)", "distance_to_the_next_conduction_band_eV": 0.27, "hole_mass_mₑ": 4.1, "hole_masses_by_direction_mₑ": {"at 13° from [101]": 2.0, "at 5° from [110]": 5.2, "at 5° from [1−1−1]": 29}, "hole_density_of_states_mass_mₑ": 6.8, "effective_density_of_valence_states_at_300_K_per_cm3": 4.4e+20, "valence_top_at": "near k = (−0.35, 0.41, 0.28)", "distance_to_the_next_valence_band_eV": 0.08}, "structure": {"cell": {"a": 6.831, "b": 6.682, "c": 8.981, "alpha": 102.81, "beta": 90.67, "gamma": 112.65}, "sites": [["C", "2i", 0.0013, 0.2651, 0.3188], ["C", "2i", 0.0549, 0.73, 0.8264], ["C", "2i", 0.0848, 0.2639, 0.0595], ["C", "2i", 0.1975, 0.2535, 0.3556], ["C", "2i", 0.2593, 0.2478, 0.5116], ["C", "2i", 0.328, 0.2453, 0.2414], ["H", "2i", 0.1036, 0.735, 0.1152], ["H", "2i", 0.1045, 0.7313, 0.5924], ["H", "2i", 0.1397, 0.2615, 0.8328], ["H", "2i", 0.2044, 0.7229, 0.859], ["H", "2i", 0.3721, 0.2403, 0.0149], ["H", "2i", 0.4783, 0.2313, 0.2586], ["H", "2i", 0.4733, 0.2157, 0.6316], ["O", "2i", 0.1523, 0.2666, 0.6178], ["O", "2i", 0.4408, 0.2212, 0.5241], ["N", "2i", 0.0424, 0.2699, 0.9167], ["N", "2i", 0.2702, 0.2491, 0.0993], ["Cl", "2i", 0.4447, 0.7967, 0.1557]], "relaxed_in": "r²SCAN+rVV10", "starting_structure": "a measured one from the Crystallography Open Database"}, "ground_state": {"method": "r²SCAN+rVV10", "program": "dft", "energy_above_hull_meV_per_atom": 160, "magnetic_order": "none"}, "notes_on_the_results": {"notes": ["HSE06 puts the valence top at zone-boundary point k = (0.5, −0.5, 0.5), so the holes' masses may differ from these."], "on_the_method": {"known_error": "We have no test on crystals of molecules or on bands as narrow as its electrons' and holes', whose masses depend strongly on the functional, and whose real carriers often hop as small polarons."}}, "run_times": {"this_property": ["r²SCAN+rVV10 single point with band energies, 6 runs (36 atoms, 24 k-points): from 6 s (bands at 1 k-point) to 25 s (bands at 300 k-points) on 16 vCPUs, summing to 90 s.", "BoltzTraP2, band interpolation and Boltzmann transport (36 atoms, 5 bands, 495 irreducible k-points): 7 s on 4 vCPUs (AMD EPYC).", "Together these used 24 vCPU-minutes."]}}